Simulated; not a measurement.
{"formula": "C11H9ClCuN9", "space_group": "P2_1/m", "property": "band gap and magnetic moments under pressure", "method": {"name": "r²SCAN+rVV10, from cells of slightly less and more volume with the shape and atoms relaxed, at 0 K", "program": "dft", "known_error": "In our tests of r²SCAN on nine mostly stiff crystals without moments, the gap's dE/d ln V was on average 1.0 eV from the measured one and its dE/dP 7 meV per GPa, though a soft crystal's error per GPa can be many times that, and those tests say nothing of a magnet's slopes."}, "notes": ["Its molecules, chains or layers are only weakly bound to one another, so the modulus, and any slope per GPa, is rough.", "The remaining notes are on the crystal's structure and ground state.", "Without a U, the gap in r²SCAN+rVV10 of a compound with moments on an open d shell can be several times too narrow.", "r²SCAN+rVV10 can choose the wrong magnetic order, or give one to a crystal that really has none."], "caution": "Some of these results are doubtful; see the notes after them.", "structure": {"cell": {"a": 3.765, "b": 14.744, "c": 11.267, "beta": 93.69}, "sites": [["Cu", "2e", 0.0964, 0.25, 0.2091], ["C", "2e", 0.5398, 0.25, 0.5713], ["C", "4f", -0.0388, 0.0331, 0.8056], ["C", "4f", 0.1117, 0.606, 0.1092], ["C", "4f", 0.112, 0.5938, 0.6608], ["C", "4f", 0.2148, 0.6711, 0.589], ["C", "4f", 0.3785, 0.6679, 0.4819], ["N", "2e", 0.8605, 0.25, 0.3605], ["N", "4f", 0.0974, 0.1146, 0.2497], ["N", "4f", 0.1735, 0.049, 0.1748], ["N", "4f", 0.1419, 0.0555, 0.7102], ["N", "4f", 0.2173, 0.5108, 0.636], ["H", "2e", 0.4057, 0.25, 0.6535], ["H", "4f", 0.2754, 0.581, 0.0402], ["H", "4f", 0.1345, 0.1335, 0.9332], ["H", "4f", 0.2491, 0.6621, 0.156], ["H", "4f", 0.4455, 0.6033, 0.4436], ["Cl", "2e", 0.5349, 0.25, 0.0802]], "relaxed_in": "r²SCAN+rVV10", "starting_structure": "a measured one from the Crystallography Open Database"}, "values": {"gap_slope_with_pressure_meV_per_GPa": -61.2, "gap_slope_with_log_volume_eV": 1.02, "least_direct_gap_slope_with_log_volume_eV": 0.8, "log_moment_slope_with_log_volume": null, "hydrostatic_bulk_modulus_GPa": 16.7}, "ground_state": {"method": "r²SCAN+rVV10", "program": "dft", "energy_above_hull_meV_per_atom": 352, "band_gap_eV": 0.19, "magnetic_order": "antiferromagnetic"}, "notes_on_the_results": {"notes": ["With 1% less and more volume (steps of 0.01 in ln V), and the shape and atoms relaxed, in the same magnetic order, the pressure changes by +0.17 and −0.16 GPa, which is a bulk modulus of 16.7 GPa. Each 1% of volume changes a by 0.28%, b by 0.10% and c by 0.59%, and the angles too.", "The r²SCAN+rVV10 gap changes by −10 meV when squeezed and by +10 meV when stretched, so dE/d ln V is 1.02 eV and dE/dP is −61.2 meV per GPa.", "The least direct gap changes by −8 meV when squeezed and by +8 meV when stretched, so its dE/d ln V is 0.80 eV and its dE/dP is −48.3 meV per GPa.", "The moments are too weak for a slope, at 0.045 μB per atom. From the squeezed cell to the stretched one, the integral of the spin density's size is 0.045, 0.045 and 0.044 μB per atom.", "A slope of under 1 eV in the volume is within the method's error, so even its sign is unsure.", "The remaining notes are on the crystal's structure and ground state.", "The crystal's relaxation moved far from the starting structure.", "Its volume ends 8% smaller than in the measured structure from which it began. The calculation leaves out thermal and zero-point expansion."]}, "run_times": {"this_property": ["r²SCAN+rVV10 relaxation in a fixed cell, 9 runs (124 atoms, 36 k-points, spin-polarised): from 73 s (2 steps) to 13 min (11 steps) on 16 vCPUs, summing to 55 min.", "r²SCAN+rVV10 single point with band energies, 3 runs (124 atoms, 36 k-points, bands at 76 k-points, spin-polarised): 2.4 to 7.4 min each on 16 vCPUs, summing to 17 min.", "Together these used 19 vCPU-hours."]}}